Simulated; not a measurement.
{"formula": "Ag3Hg2In3Te8", "space_group": "P-4", "property": "Seebeck coefficient against doping and temperature", "of": {"carriers": "holes"}, "method": {"name": "Boltzmann equation at a constant relaxation time, on HSE06's bands with spin–orbit coupling, as our own script fitted them to its levels and r²SCAN's", "program": "The DFT code and BoltzTraP2 26.3.1", "known_error": "In our tests on five undoped semimetals at 300 K, it had the wrong sign in two, and missed the measured coefficients by 8 to 79 μV/K, while it gave another, Fe₂VAl, a false gap of about 1 eV. In later tests with the DFT code on ScAs and WSi₂, whose bands overlap by over 1 eV, it had the right signs, and missed their small coefficients by up to 7 μV/K. In our tests on 16 doped crystals with gaps under 1 eV in r²SCAN, it missed 66 measured coefficients by 20 μV/K in the median, and nine in ten by under 70. Our checks add no k-points between the lines that a note describes, so a value can occasionally be off by several times what they show, above all where many bands cross near an edge, as in a supercell."}, "notes": ["Each mass is that of one parabolic band with as many holes and the same conductivity or Seebeck coefficient. Those are of the holes alone, and count the undoped crystal's own among them.", "The values without an axis are for grains of all orientations side by side.", "While one sign of carrier conducts, the coefficient depends on how the relaxation time changes with energy, and not on its length. The second set of values has scattering in proportion to the density of states, which in doped crystals missed measurements by more, nearly always falling short, and sometimes had the wrong sign.", "The highest power factor is sought among the dopings of 10¹⁷ to 10²¹ per cm³ that give the coefficient the carriers' own sign, and leave the Fermi level within 0.5 eV of the gap.", "Doping only moves the Fermi level in the static crystal's bands, which is crude at 10²¹ per cm³. Phonon drag and polarons are left out, and whether the crystal can be so doped or so heated isn't calculated.", "The remaining notes are on the crystal's structure and ground state.", "The ground state's band edges weren't searched for again with spin–orbit coupling, so its gap with that may be too wide. The ground state's two gaps alone don't show whether spin–orbit coupling has inverted the bands.", "r²SCAN+rVV10 puts Cu's and Ag's filled d levels too high, so such a compound's gap is typically 0.6 to 1.1 eV too narrow, and can close.", "With spin–orbit coupling a gap in r²SCAN+rVV10 is usually too narrow, unless the bands are inverted, so it needn't be nearer the real one than the gap without."], "caution": "Some of these results are doubtful; see the notes after them.", "structure": {"cell": {"a": 6.488, "c": 12.83}, "sites": [["Ag", "1a", 0, 0, 0], ["Ag", "2g", 0, 0.5, 0.2454], ["Hg", "1b", 0, 0, 0.5], ["Hg", "1d", 0.5, 0.5, 0.5], ["In", "1c", 0.5, 0.5, 0], ["In", "2g", 0, 0.5, 0.7504], ["Te", "4h", 0.2463, 0.2478, 0.1237], ["Te", "4h", 0.2452, 0.747, 0.3711]], "relaxed_in": "r²SCAN+rVV10", "starting_structure": "a calculated one from the Materials Project"}, "values": {"net_doping_per_cm3": [1e+18, 1e+19, 1e+20, 1e+21], "seebeck_coefficient_microvolt_per_K": {"300 K": [429, 242, 92, 28], "600 K": [506, 338, 161, 54], "900 K": [27, 378, 210, 77]}, "seebeck_coefficient_with_scattering_by_density_of_states_microvolt_per_K": {"300 K": [332, 165, 53, 5], "600 K": [null, 257, 104, 11], "900 K": [-303, -9, 139, 20]}, "seebeck_coefficient_by_axis_microvolt_per_K": {"a": {"300 K": [437, 246, 91, 25], "600 K": [508, 340, 162, 51], "900 K": [30, 380, 213, 75]}, "c": {"300 K": [414, 233, 92, null], "600 K": [502, 335, 158, 61], "900 K": [null, 373, 206, 83]}}, "conductivity_over_relaxation_time_1e18_per_ohm_m_s": {"300 K": [0.062, 0.61, 5.6, 38], "600 K": [0.058, 0.56, 5.3, 39], "900 K": [0.15, 0.53, 5.0, 38]}, "conductivity_over_relaxation_time_by_axis_1e18_per_ohm_m_s": {"a": {"300 K": [0.06, 0.6, 5.6, 43], "600 K": [0.058, 0.56, 5.3, 41], "900 K": [0.15, 0.53, 5.0, 39]}, "c": {"300 K": [0.067, 0.63, 5.6, 29], "600 K": [0.059, 0.57, 5.3, 34], "900 K": [0.15, 0.53, 4.9, 35]}}, "undoped_seebeck_coefficient_microvolt_per_K": {"300 K": -617, "600 K": -301, "900 K": -198}, "undoped_seebeck_coefficient_with_scattering_by_density_of_states_microvolt_per_K": {"300 K": -799, "600 K": -391, "900 K": -257}, "undoped_seebeck_coefficient_by_axis_microvolt_per_K": {"a": {"300 K": -624, "600 K": -301, "900 K": -197}, "c": {"300 K": -604, "600 K": -301, "900 K": -200}}, "undoped_conductivity_over_relaxation_time_1e18_per_ohm_m_s": {"300 K": 8.5e-05, "600 K": 0.025, "900 K": 0.21}, "undoped_conductivity_over_relaxation_time_by_axis_1e18_per_ohm_m_s": {"a": {"300 K": 8.4e-05, "600 K": 0.025, "900 K": 0.21}, "c": {"300 K": 8.7e-05, "600 K": 0.025, "900 K": 0.21}}, "undoped_carriers_of_each_sign_per_cm3": {"300 K": 170000000000000.0, "600 K": 5.9e+16, "900 K": 5.9e+17}, "fermi_level_below_the_valence_band_top_eV": {"300 K": [-0.05, 0.01, 0.12, 0.43], "600 K": [-0.18, -0.05, 0.1, 0.42], "900 K": [-0.31, -0.15, 0.06, 0.4]}, "conductivity_mass_in_electron_masses": {"300 K": [0.45, 0.46, 0.5, 0.74], "600 K": [0.5, 0.5, 0.53, 0.73], "900 K": [0.54, 0.54, 0.57, 0.75]}, "seebeck_mass_in_electron_masses": {"300 K": [0.6, 0.63, 0.7, 0.94], "600 K": [0.69, 0.69, 0.73, 0.91], "900 K": [0.73, 0.73, 0.76, 0.89]}, "highest_power_factor_over_relaxation_time_1e10_W_per_m_K2_s": {"300 K": 4.9, "600 K": 14, "900 K": 25}, "doping_at_that_power_factor_per_cm3": {"300 K": 6e+19, "600 K": 2e+20, "900 K": 3e+20}, "seebeck_coefficient_at_that_power_factor_microvolt_per_K": {"300 K": 123, "600 K": 129, "900 K": 137}, "gap_of_these_bands_eV": 0.48}, "ground_state": {"method": "r²SCAN+rVV10", "program": "dft", "energy_above_hull_meV_per_atom": 3, "magnetic_order": "none"}, "notes_on_the_results": {"notes": ["The bands are r²SCAN's, corrected by a fit to HSE06's own levels at 34 k-points. Near the edges the fit misses a point that is left out of it by about 8 meV, on average.", "The bands have a gap of 0.48 eV, against a gap of 0.10 eV in r²SCAN with spin–orbit coupling.", "The sums count the calculated bands' states within 1.2 eV of the band edges, with BoltzTraP2's limit on the Fermi function's argument (fd._FD_XMAX) set to 60. For the second set, our script finds the mean squared velocity at each energy in bins of 0.005 meV, on up to eight randomly shifted k-meshes.", "BoltzTraP2 interpolated the bands from 423 k-points that symmetry leaves distinct, and misses further points near the edges by about 1 meV. The crystal's lattice planes lie up to 12.8 Å apart, so each k-point near a band edge was put on a line of 16 across the zone, at right angles to those planes. As a check, the sums were repeated with lines of half as many, and with a Fourier series that is smoother from one line to the next, each time with other random shifts. That changes the given tables of Seebeck coefficients and conductivities by 5% or less, with a coefficient's size taken as at least 86 μV/K and at most 500. Any that it changes by over 5%, or doesn't give, is null, as is an axis's coefficient wherever its conductivity is. So is any mass or power factor that rests on one, or itself changes by over 10%, or whose best doping isn't settled.", "The undoped crystal's own electrons and holes change the coefficient by 10 μV/K or more up to 10¹⁸ per cm³ at 600 K and up to 10¹⁹ at 900 K, and the second set's often at heavier doping and lower temperature too. Those values hang on the gap, and on giving electrons and holes the same relaxation time.", "The undoped values hang on the gap, and the coefficient above all on the assumption that electrons and holes have the same relaxation time. At 300 and 600 K they hold only for a perfect crystal, since a real one's defects can outnumber so few carriers."]}, "run_times": {"this_property": ["r²SCAN single point, 2 runs (16 atoms): 17 s (16 k-points) and 35 s (64 k-points) on 4 vCPUs (Intel Xeon).", "r²SCAN single point with band energies, 3 runs (16 atoms, 64 k-points): from 25 s (bands at 3 k-points) to 2.4 min (bands at 54 k-points) on 4 vCPUs (Intel Xeon), summing to 3.8 min.", "r²SCAN+SOC single point with band energies, 7 runs (16 atoms, 75 k-points): from 35 s (bands at 4 k-points) to 90 s (bands at 45 k-points) on 16 vCPUs (AMD EPYC), summing to 7.4 min.", "Gaussian-process model of a hybrid's correction to the bands, 3 runs: 2 s each on 4 vCPUs (AMD EPYC), summing to 6 s.", "HSE06+SOC single point with band energies, 5 runs (16 atoms, 8 k-points, bands at 6 k-points, light settings): 2.4 to 3.5 min each on 32 vCPUs (AMD EPYC), summing to 15 min.", "r²SCAN+SOC single point with band energies, 6 runs (16 atoms, 75 k-points, bands at 52 k-points): 3.7 to 8.4 min each on 16 vCPUs (Intel Xeon), summing to 31 min.", "BoltzTraP2, band interpolation and Boltzmann transport, 3 runs (16 atoms, 16 bands): from 13 s (423 irreducible k-points) to 20 s (253 irreducible k-points) on 4 vCPUs (Intel Xeon), summing to 51 s.", "Together these used 18 vCPU-hours."]}}